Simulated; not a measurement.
{"formula": "Li2In2SiSe6", "space_group": "Cc", "property": "the gap and the moments in a hybrid functional", "method": {"name": "a hybrid functional, starting from the crystal as relaxed in r²SCAN+rVV10", "program": "dft", "settings": {"hybrid": "r2SCAN0"}, "run_in": "r²SCAN0", "as_run": ["The DFT code calculated the crystal as relaxed in r²SCAN+rVV10, with no atom moved, in r²SCAN0, which has 25% exact exchange at every range, with the rest of exchange and correlation from r²SCAN."], "in_general": "Bands and any moments are made self-consistent in the hybrid from the ground state's magnetic order, with atoms held and without spin–orbit coupling. The less a crystal screens, the more exact exchange it needs. In our tests against 125 nonmagnetic solids' measured gaps, HSE06 was mostly nearer where PBE0 gave under 5 eV, which averaged 0.5 too wide. PBE0 was nearer above. Beyond 6.5 eV both fell short. The DFT code gives the levels and the moments, and our own scripts find the band edges among them."}, "notes": ["The DFT code calculated the crystal as relaxed in r²SCAN+rVV10, with no atom moved, in r²SCAN0, which has 25% exact exchange at every range, with the rest of exchange and correlation from r²SCAN."], "structure": {"cell": {"a": 12.67, "b": 7.368, "c": 12.614, "beta": 109.92}, "sites": [["Li", "4a", 0, 0.1016, 0], ["Li", "4a", 0.2102, 0.3007, 0.6654], ["In", "4a", 0.0222, 0.4035, 0.3127], ["In", "4a", 0.3441, 0.0674, 0.0095], ["Si", "4a", 0.2749, 0.2328, 0.2516], ["Se", "4a", 0.0178, 0.2544, 0.4978], ["Se", "4a", 0.1979, 0.2638, 0.0627], ["Se", "4a", 0.2044, 0.0191, 0.8029], ["Se", "4a", 0.2305, 0.4795, 0.335], ["Se", "4a", 0.3959, 0.2364, 0.6222], ["Se", "4a", 0.4635, 0.2485, 0.3021]], "relaxed_in": "r²SCAN+rVV10", "starting_structure": "a measured one from the Crystallography Open Database"}, "values": {"band_gap_by_r²SCAN0_in_eV": 3.38}, "notes_on_the_results": {"notes": ["Band gap (r²SCAN0): 3.38 eV, direct, at Γ. r²SCAN+rVV10's own gap is 1.95 eV, and direct."]}, "run_times": {"this_calculation": ["r²SCAN0 single point with band energies (22 atoms, 24 k-points, bands at 2 k-points): 61 s on 32 vCPUs (AMD EPYC)."]}}